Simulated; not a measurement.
{"series": "Guests making the same hops into vacancies of amorphous MoN, in which only the guest changes", "guest": "Pd", "host": "amorphous MoN", "what": "One Pd atom on a site of Mo, hopping into a vacancy of that site's element beside it. A real glass needn't diffuse by vacancies, which can close up, above all when it's warm.", "method": "Plane-wave PAW DFT in our DFT code, in neutral cells at the host's own lattice, with a Gaussian smearing of 0.1 eV and no vibrational terms. r²SCAN relaxed the atoms to about 0.025 eV/Å, and ran climbing-image elastic bands to 0.06, at the one k-point (¼, ¼, ¼) and without the program's default test that a top has only one unstable direction. Its energies are single points with a search for lower electronic states, on a shifted 2×2×2 mesh, with a smooth cutoff centred on 510 eV, and are extrapolated to no smearing. PBEsol and RPBE have the same structures, scaled to the host's volume in that functional, with no relaxation or search of their own, so a very low barrier can come out negative. They start from r²SCAN's state, or for a foreign guest from V to Ni afresh, with a moment on it.", "search": "The learned potential PET-MAD-S 1.6 tried 24 random vacancies, each with up to three of its nearest like atoms. 24 stayed open at both ends of a hop with a barrier, and each took its easiest such hop. r²SCAN ran 12 of them for the host's own atom, and these are among those that it confirmed. So they aren't a fair sample of all its sites, and probably favour that atom over a guest. A guest starts from that atom's band. The potential also relaxed three bowed paths for it, and r²SCAN ran the lowest that went another way, if that was about as low. Other neighbours' hops, and the vacancy's way back round the guest, weren't tried.", "definitions": "The substitution energy is that of exchanging a host atom for the guest, with both elements as reservoirs. It and the binding count from any lower state to which the host relaxed once its atom was put back (host_settled_by_eV). A vacancy's formation energy is against its own element too. The binding is positive where the guest makes the vacancy cheaper to form. The barrier is the path's top over its start. The activation over the host's own atom is the guest's barrier, less that atom's on the same hop and less the binding. An element's reference is its crystal, relaxed in each functional: face-centred cubic Pd (μB an atom: 0.4 in r²SCAN, 0.2 in PBEsol, 0.4 in RPBE, though the real metal is no magnet); body-centred cubic Mo. A rate is (kT/h) exp(−barrier/kT), with that prefactor assumed, for a guest that is already at the start. It ignores the hop back, and so is no rate of diffusion. Neighbours lie within 0.45 Å of the sum of the two covalent radii. Charges and volumes are Bader's, and are null where the program warned of unstable basins at or beside the guest, and for Be, whose charges proved erratic. Moments are Hirshfeld's, and in a host that is otherwise no magnet a small one on the cell alone may be an artefact. atoms_near lists those within 3.6 Å of the guest, by their x, y and z from it in Å. band is at the one k-point, and gives each image's distance of the guest from its start in Å, and its energy in eV. Of the other bands, an unfinished one was usually stopped as too high, so its top is no saddle, and one to no well ends under 0.05 eV below its top. band's_warnings are the program's own codes. estimated_change_at_a_relaxed_volume_eV comes from the pressures and the bulk modulus, and isn't included in any value.", "lab_check": "This sort of host hasn't been checked. In metallic glasses, changes between guests in the main method's mean activation over the host's own atom missed those in measured activation energies of diffusion by 105% of their size.", "known_errors": "Sites differ, and one guest's barriers in one host scatter by a median 60% of their mean. A missed path leaves a barrier too high. Twice as many bowed paths from another seed moved 48 barriers by a mean of 0.000 eV (0.0% of their mean size). Going from the one k-point to the mesh moved 1309 barriers of voids and vacancies by a mean of 0.05 eV (5% of their mean size), and a 3×3×3 mesh then moved 16 voids' barriers by a mean of 0.02 eV (1% of their mean size). VASP's r²SCAN, on the same structures, differed from 23 barriers by a mean of 0.005 eV (0.5% of their mean size). The test of a top's order left 13 voids' barriers unchanged, 12 of them in metallic glasses. Three more, in trial cells of nitrides, gave no comparison, as the repeat found a lower start. No larger cell was tried.", "the_host": {"cells": "3 periodic cells with no surface, chosen from four or five for a low energy and no strong Bragg peak, though so small a cell can be partly ordered or demixed. Learned potentials quenched them from the melt (NEP89, under 1 GPa, at about 400 K/ps; PET-MAD-S 1.6 at about 200 K/ps), with springs to keep hot anions from pairing. The learned PET-MAD-S 1.6 annealed each briefly and kept whichever of 430 or more local disturbances, swaps of unlike atoms among them, lowered it, and r²SCAN relaxed it to about zero stress. Such a glass can still settle further, and a deposited film can be more porous, less pure or crystalline.", "atoms_in_a_cell": {"Mo": 56, "N": 56}, "in_r²SCAN_without_spin": {"density_g_cm3": 7.95, "one_cell's_rough_bulk_modulus_GPa": 240, "states_at_the_Fermi_level_per_eV_and_atom": 0.39, "mean_Bader_charges_e": {"Mo": 1.4, "N": -1.4}}}, "over_the_hops": {"on_Mo_sites": {"substitution_energy_eV": {"count": 4, "mean": {"r²SCAN": 1.89, "PBEsol": 1.84, "RPBE": 1.78}, "r²SCAN's_range": [0.96, 2.93], "r²SCAN's_standard_error": 0.46, "methods'_agreement_beyond_0.05_eV": {"on_each_member's_sign": {"agree": 4, "disagree": 0}, "on_each_pair's_order": {"agree": 6, "disagree": 0}}}, "binding_to_the_vacancy_eV": {"count": 1, "mean": {"r²SCAN": 0.5, "PBEsol": 0.33, "RPBE": 0.56}, "methods'_agreement_beyond_0.05_eV": {"on_each_member's_sign": {"agree": 1, "disagree": 0}}}, "barrier_eV": {"count": 4, "mean": {"PBEsol": 0.3, "RPBE": 0.35}, "r²SCAN's_range": [0.15, 0.44], "r²SCAN's_standard_error": 0.07, "methods'_agreement_beyond_0.05_eV": {"on_each_member's_sign": {"agree": 4, "disagree": 0}, "on_each_pair's_order": {"agree": 3, "disagree": 2, "too_close_to_tell": 1}}}, "activation_over_the_host's_own_atom_eV": {"count": 1, "mean": {"r²SCAN": -1.18, "PBEsol": -1.19, "RPBE": -1.25}, "methods'_agreement_beyond_0.05_eV": {"on_each_member's_sign": {"agree": 1, "disagree": 0}}}}}, "hops": [{"hop": 1, "cell": 1, "between_sites_of": "Mo", "barrier_eV": {"PBEsol": 0.22, "RPBE": 0.43}, "end_over_start_eV": {"PBEsol": -1.5, "RPBE": -1.24}, "substitution_energy_eV": {"r²SCAN": 2.34, "PBEsol": 2.43, "RPBE": 2.35}, "binding_to_the_vacancy_eV": {"r²SCAN": 0.5, "PBEsol": 0.33, "RPBE": 0.56}, "activation_over_the_host's_own_atom_eV": {"r²SCAN": -1.18, "PBEsol": -1.19, "RPBE": -1.25}, "barrier_of_the_host's_own_atom_eV": {"r²SCAN": 0.97, "PBEsol": 1.08, "RPBE": 1.12}, "vacancy's_formation_energy_with_no_guest_eV": {"PBEsol": 2.92, "RPBE": 2.32}, "log10_of_the_hop's_rate_per_s": {"100 °C": {"r²SCAN": 9.0, "PBEsol": 9.9, "RPBE": 7.1, "spread": 2.8}, "400 °C": {"r²SCAN": 11.0, "PBEsol": 11.5, "RPBE": 9.9, "spread": 1.6}}, "in_r²SCAN": {"with_no_vacancy": {"distance_from_the_site_Å": 0.5, "neighbours": {"Mo": {"count": 8, "shortest_Å": 2.68, "mean_Å": 2.91}, "N": {"count": 3, "shortest_Å": 2.05, "mean_Å": 2.12}}, "charge_e": 0.07, "volume_Å³": 14.6, "moment_μB": 0.0}, "at_the_start": {"neighbours": {"Mo": {"count": 9, "shortest_Å": 2.69, "mean_Å": 3.0}, "N": {"count": 4, "shortest_Å": 2.12, "mean_Å": 2.21}}, "charge_e": 0.19, "volume_Å³": 15.2, "moment_μB": 0.0, "atoms_near": "N 0.69 -1.37 1.46; N 0.39 2.00 -0.69; N -1.43 -1.57 -0.51; N 1.67 -1.12 -1.26; Mo 0.48 0.28 2.64; Mo -2.77 -0.13 -0.20; Mo -1.00 1.66 -2.05; Mo 2.58 -1.06 0.71; Mo 1.67 2.32 0.74; Mo 0.71 -0.41 -2.96; N -2.46 1.76 -0.77; Mo -0.72 -2.87 1.10; N 0.35 2.24 2.22; Mo -1.72 -1.31 -2.49; Mo 0.35 -2.80 -1.80; N 3.30 0.88 0.55; N -2.20 -1.87 2.09"}, "at_the_top": {"neighbours": {"Mo": {"count": 8, "shortest_Å": 2.58, "mean_Å": 2.96}, "N": {"count": 3, "shortest_Å": 2.05, "mean_Å": 2.17}}, "volume_Å³": 15.2, "moment_μB": 0.0}, "moving_most_across_the_top": "N, 2.1 Å from the guest", "at_the_end": {"neighbours": {"Mo": {"count": 9, "shortest_Å": 2.74, "mean_Å": 3.03}, "N": {"count": 3, "shortest_Å": 2.05, "mean_Å": 2.12}}, "charge_e": 0.16, "volume_Å³": 16.4, "moment_μB": 0.0}, "jump_Å": 2.62, "neighbours_left_behind": 9, "other_atoms_that_moved_over_1_Å": [], "band": [[0.0, 0.0], [0.1, 0.09], [0.2], [0.2, -0.02], [0.7, -0.1], [1.1, -0.41], [1.5, -0.77], [1.8, -0.98], [1.9, -1.07], [2.4, -1.19], [2.6, -1.3]], "moved_with_spin": false, "rise_in_the_cell's_pressure_from_start_to_top_GPa": -1.04, "estimated_change_at_a_relaxed_volume_eV": {"barrier": -0.02}}}, {"hop": 2, "cell": 1, "between_sites_of": "Mo", "no_binding": "The guest's places with and without the vacancy are 1.6 Å apart, so the difference between two sites might count as binding.", "doubts": ["At the start, the guest lies over 1 Å from its place in the hop of the host's own atom."], "barrier_eV": {"r²SCAN": 0.15, "PBEsol": 0.11}, "end_over_start_eV": {"r²SCAN": -0.02, "PBEsol": -0.07, "RPBE": 0.11}, "substitution_energy_eV": {"r²SCAN": 2.93, "PBEsol": 2.86, "RPBE": 2.75}, "barrier_of_the_host's_own_atom_eV": {"r²SCAN": 1.17, "PBEsol": 1.1, "RPBE": 1.17}, "vacancy's_formation_energy_with_no_guest_eV": {"r²SCAN": 1.93, "PBEsol": 2.22, "RPBE": 1.52}, "log10_of_the_hop's_rate_per_s": {"100 °C": {"r²SCAN": 10.9, "PBEsol": 11.4, "RPBE": 11.0, "spread": 0.5}, "400 °C": {"r²SCAN": 12.0, "PBEsol": 12.3, "RPBE": 12.1, "spread": 0.3}}, "in_r²SCAN": {"with_no_vacancy": {"distance_from_the_site_Å": 0.3, "neighbours": {"Mo": {"count": 6, "shortest_Å": 2.66, "mean_Å": 2.88}, "N": {"count": 5, "shortest_Å": 2.06, "mean_Å": 2.25}}, "charge_e": 0.47, "volume_Å³": 13.3, "moment_μB": 0.0}, "at_the_start": {"neighbours": {"Mo": {"count": 5, "shortest_Å": 2.72, "mean_Å": 2.94}, "N": {"count": 3, "shortest_Å": 2.08, "mean_Å": 2.11}}, "charge_e": 0.4, "volume_Å³": 16.9, "moment_μB": 0.0}, "at_the_top": {"neighbours": {"Mo": {"count": 4, "shortest_Å": 2.77, "mean_Å": 2.93}, "N": {"count": 4, "shortest_Å": 2.05, "mean_Å": 2.2}}, "charge_e": 0.43, "volume_Å³": 17.3, "moment_μB": 0.0}, "moving_most_across_the_top": "the guest", "at_the_end": {"neighbours": {"Mo": {"count": 6, "shortest_Å": 2.81, "mean_Å": 2.92}, "N": {"count": 4, "shortest_Å": 2.06, "mean_Å": 2.23}}, "charge_e": 0.31, "volume_Å³": 16.4, "moment_μB": 0.0}, "jump_Å": 1.77, "neighbours_left_behind": 4, "other_atoms_that_moved_over_1_Å": [], "band": [[0.0, 0.0], [0.3, 0.11], [0.6, 0.18], [0.9, 0.15], [1.0, 0.15], [1.1, 0.12], [1.3, 0.17], [1.8, 0.02], [1.7], [1.7, 0.08], [1.8, 0.0]], "moved_with_spin": false, "rise_in_the_cell's_pressure_from_start_to_top_GPa": -0.13, "estimated_change_at_a_relaxed_volume_eV": {"barrier": 0.0}}, "notes_on_the_results": {"doubts": ["At the end, a host atom lies over 1 Å from its place in the hop of the host's own atom."]}}, {"hop": 3, "cell": 2, "between_sites_of": "Mo", "no_binding": "Beside the vacancy the guest led to an arrangement that is lower for the host's own atom too, and that gain would count as binding.", "doubts": ["Some of these results are doubtful; see the notes after them."], "barrier_eV": {"r²SCAN": 0.44, "PBEsol": 0.54, "RPBE": 0.38}, "end_over_start_eV": {"r²SCAN": -0.3, "PBEsol": -0.2, "RPBE": -0.36}, "substitution_energy_eV": {"r²SCAN": 0.96, "PBEsol": 0.97, "RPBE": 0.94}, "barrier_of_the_host's_own_atom_eV": {"r²SCAN": 1.79, "PBEsol": 1.87, "RPBE": 1.65}, "vacancy's_formation_energy_with_no_guest_eV": {"r²SCAN": 1.06, "PBEsol": 1.34, "RPBE": 0.83}, "log10_of_the_hop's_rate_per_s": {"100 °C": {"r²SCAN": 7.0, "PBEsol": 5.6, "RPBE": 7.8, "spread": 2.2}, "400 °C": {"r²SCAN": 9.9, "PBEsol": 9.1, "RPBE": 10.3, "spread": 1.2}}, "host_settled_by_eV": {"r²SCAN": 0.22}, "in_r²SCAN": {"with_no_vacancy": {"distance_from_the_site_Å": 0.5, "neighbours": {"Mo": {"count": 8, "shortest_Å": 2.7, "mean_Å": 3.02}, "N": {"count": 3, "shortest_Å": 2.09, "mean_Å": 2.14}}, "charge_e": 0.07, "volume_Å³": 15.9, "moment_μB": 0.0, "cell's_moment_μB": 0.2}, "at_the_start": {"neighbours": {"Mo": {"count": 5, "shortest_Å": 2.68, "mean_Å": 2.9}, "N": {"count": 2, "shortest_Å": 2.05, "mean_Å": 2.09}}, "charge_e": 0.18, "volume_Å³": 17.2, "moment_μB": 0.0, "cell's_moment_μB": 0.2, "atoms_near": "N -0.35 -2.00 0.33; N -0.25 2.11 -0.12; N -0.59 0.52 -2.45; Mo -2.12 -1.27 1.02; Mo 1.48 2.07 0.86; N 1.17 -1.57 -1.93; Mo -1.46 1.83 1.52; N -2.72 0.63 0.56; Mo -2.36 -0.30 -2.00; N 2.53 -1.75 0.81; N 2.00 0.69 2.47; Mo 0.37 2.51 -2.04; Mo 0.11 -3.22 -1.27; Mo 2.84 -1.88 -1.13"}, "at_the_top": {"neighbours": {"Mo": {"count": 5, "mean_Å": 2.9}, "N": {"count": 2, "shortest_Å": 2.3, "mean_Å": 2.37}}, "charge_e": 0.08, "volume_Å³": 17.8, "moment_μB": 0.0, "cell's_moment_μB": 0.1, "atoms_near": "N -0.91 -2.07 -0.45; N -0.51 2.25 -0.81; Mo 1.22 2.30 0.18; N 2.19 -1.53 0.10; N 1.74 0.94 1.80; Mo -2.50 -0.97 0.29; Mo -1.74 2.08 0.74; N 0.87 -1.34 -2.62; N -1.74 -1.52 2.06; Mo 0.64 -3.00 0.60; N -3.00 0.90 -0.27; N 0.93 -1.80 2.43; Mo 3.19 0.11 0.55; N -0.87 0.76 -3.11; Mo 2.53 -1.63 -1.83; Mo 0.51 2.18 2.74; Mo -2.17 0.31 2.84"}, "moving_most_across_the_top": "the guest", "at_the_end": {"neighbours": {"Mo": {"count": 8, "shortest_Å": 2.71, "mean_Å": 2.94}, "N": {"count": 2, "shortest_Å": 2.18, "mean_Å": 2.35}}, "charge_e": -0.11, "volume_Å³": 17.9, "moment_μB": 0.0}, "jump_Å": 1.75, "neighbours_left_behind": 4, "other_atoms_that_moved_over_1_Å": [], "band": [[0.0, 0.0], [0.0, 0.01], [0.1, 0.03], [0.1, 0.11], [0.1, 0.1], [0.2, 0.12], [0.5, 0.29], [0.8, 0.41], [1.2, 0.18], [1.5, -0.11], [1.8, -0.27]], "moved_with_spin": false, "rise_in_the_cell's_pressure_from_start_to_top_GPa": -0.05, "estimated_change_at_a_relaxed_volume_eV": {"barrier": 0.0}}, "notes_on_the_results": {"doubts": ["At the start, a host atom lies over 1 Å from its place in the hop of the host's own atom.", "At the end, a host atom lies over 1 Å from its place in the hop of the host's own atom."]}}, {"hop": 4, "cell": 3, "between_sites_of": "Mo", "no_binding": "Beside the vacancy the guest led to an arrangement that is lower for the host's own atom too, and that gain would count as binding.", "doubts": ["Some of these results are doubtful; see the notes after them."], "barrier_eV": {"r²SCAN": 0.41, "PBEsol": 0.34, "RPBE": 0.45}, "end_over_start_eV": {"r²SCAN": 0.21, "RPBE": 0.33}, "substitution_energy_eV": {"r²SCAN": 1.3, "PBEsol": 1.11, "RPBE": 1.08}, "barrier_of_the_host's_own_atom_eV": {"r²SCAN": 1.16, "PBEsol": 1.19, "RPBE": 1.07}, "vacancy's_formation_energy_with_no_guest_eV": {"PBEsol": 1.6, "RPBE": 0.71}, "log10_of_the_hop's_rate_per_s": {"100 °C": {"r²SCAN": 7.4, "PBEsol": 8.4, "RPBE": 6.8, "spread": 1.6}, "400 °C": {"r²SCAN": 10.1, "PBEsol": 10.6, "RPBE": 9.8, "spread": 0.8}}, "in_r²SCAN": {"with_no_vacancy": {"distance_from_the_site_Å": 0.2, "neighbours": {"Mo": {"count": 7, "shortest_Å": 2.74, "mean_Å": 2.89}, "N": {"count": 3, "shortest_Å": 2.15, "mean_Å": 2.27}}, "charge_e": 0.09, "volume_Å³": 16.1, "moment_μB": 0.0}, "at_the_start": {"neighbours": {"Mo": {"count": 6, "shortest_Å": 2.78, "mean_Å": 2.93}, "N": {"count": 3, "shortest_Å": 2.16, "mean_Å": 2.32}}, "charge_e": 0.08, "volume_Å³": 18.2, "moment_μB": 0.0, "cell's_moment_μB": 0.1, "atoms_near": "N 1.39 -0.82 1.44; N -0.77 -1.50 -1.52; N 1.89 1.64 0.43; N -1.87 1.85 -0.90; Mo -1.47 0.37 -2.34; Mo -2.35 -1.45 -0.43; Mo -2.35 1.18 1.04; Mo 0.36 0.05 2.89; N 0.40 0.57 -2.96; Mo 0.13 2.48 -1.77; N -1.63 0.13 2.59; Mo 0.66 2.80 1.43; N -1.76 -2.50 1.21; Mo 2.81 0.72 2.13"}, "at_the_top": {"neighbours": {"Mo": {"count": 4, "shortest_Å": 2.85, "mean_Å": 3.09}, "N": {"count": 3, "shortest_Å": 2.02, "mean_Å": 2.14}}, "charge_e": 0.49, "volume_Å³": 18.3, "moment_μB": 0.0}, "moving_most_across_the_top": "the guest", "at_the_end": {"neighbours": {"Mo": {"count": 3, "shortest_Å": 2.88, "mean_Å": 2.93}, "N": {"count": 3, "shortest_Å": 2.01, "mean_Å": 2.08}}, "charge_e": 0.57, "volume_Å³": 17.1, "moment_μB": 0.0}, "jump_Å": 2.04, "neighbours_left_behind": 7, "other_atoms_that_moved_over_1_Å": [], "band": [[0.0, 0.0], [0.0, 0.11], [0.1, 0.01], [0.1, -0.05], [0.2, -0.01], [0.6, 0.1], [0.9, 0.11], [1.3, 0.24], [1.6, 0.41], [1.9, 0.31], [2.0, 0.21]], "band's_warnings": ["neb_end_point"], "other_bands'_tops_eV": ["0.82 (unfinished)"], "moved_with_spin": false, "estimated_change_at_a_relaxed_volume_eV": {"barrier": 0.0}}, "notes_on_the_results": {"doubts": ["At the start, a host atom lies over 1 Å from its place in the hop of the host's own atom.", "At the end, a host atom lies over 1 Å from its place in the hop of the host's own atom."]}}], "run_times": ["r²SCAN relaxations and elastic bands in our DFT code, for a hop into a vacancy, 8 runs (111 atoms): 37 to 97 s each on one H100.", "searches for lower electronic states, and single points in r²SCAN, PBEsol and RPBE, in our DFT code, 6 runs (111 to 112 atoms): 28 to 104 s each on one H200.", "a search for paths on the learned potential PET-MAD-S 1.6, 4 runs (111 atoms): 583 to 848 s each on 4 vCPUs (AMD EPYC).", "searches for lower electronic states, and single points in r²SCAN, PBEsol and RPBE, in our DFT code, 11 runs (111 to 112 atoms): 35 to 146 s each on one H100.", "r²SCAN relaxations in our DFT code, of a guest on the host's site, 4 runs (112 atoms): 252 to 1,194 s each on 8 vCPUs (Intel Xeon).", "r²SCAN relaxation of an element's crystal in our DFT code, 2 runs (1 atoms): 9 s each on 8 vCPUs (AMD EPYC).", "PBEsol relaxation of an element's crystal in our DFT code, 2 runs (1 atoms): 7 to 9 s each on 8 vCPUs (AMD EPYC).", "RPBE relaxation of an element's crystal in our DFT code, 2 runs (1 atoms): 6 to 8 s each on 8 vCPUs (AMD EPYC)."]}